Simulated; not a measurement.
{"formula": "Li2U2ZrS6", "space_group": "C2/m", "property": "magnetic ground state among collinear orders", "method": {"name": "r²SCAN", "program": "dft", "known_error": "On compounds of Ce, Yb and the actinides in our tests, it told rightly whether a magnet has a net moment or is an antiferromagnet in 29 of 41, and gave moments to 30 of 43 that have no magnetic order. Its competing phases and elements may have used any of our builds. Put on one zero, their energies agreed within 0.13 meV per atom in nine of ten, but about one magnetic run in fifty ended in another state."}, "notes": ["The moments are spins alone, and a site's is that within a sphere whose radius is about 0.4 of its atom's shortest bond.", "The values with spin–orbit coupling rest on a further run, with no atom moved and the spins started along c. All the others leave it out. A small change in an actinide's spin doesn't show that the coupling matters little.", "The polarisation is averaged over about 0.1 eV.", "A partly filled 5f shell has several states in r²SCAN, and a calculation can end in one that is up to 0.1 eV per atom above the lowest, with another gap and another ranking of the magnetic orders.", "The moments on uranium are the spins alone, without the orbital moment, which opposes the spin and is usually as large or larger. The real moments on uranium, and their order, may be quite different, or they may vanish.", "r²SCAN can give a metal moments that are too large, or that the real one lacks, and can choose the wrong order."], "caution": "Some of these results are doubtful; see the notes after them.", "structure": {"cell": {"a": 6.812, "b": 11.727, "c": 6.504, "beta": 107.55}, "sites": [["Li", "4g", 0, 0.1466, 0], ["U", "4h", 0, 0.3357, 0.5], ["Zr", "2c", 0, 0, 0.5], ["S", "4i", 0.2356, 0, 0.2535], ["S", "8j", 0.2255, 0.16, 0.7412]], "relaxed_in": "r²SCAN", "starting_structure": "a calculated one from the Alexandria database"}, "values": {"magnetic_order": "ferromagnetic", "kind_of_order_is_decided_in_this_method": false, "net_moment_μB_per_formula_unit": 6.0, "magnetisation_T": 0.28, "site_moments_μB": {"U": 2.39, "Zr": 0.23}, "spin_polarisation_at_fermi_level_percent": 100, "whole_band_gap_of_the_insulating_spin_eV": 2.58, "with_spin_orbit": {"sizes_of_spin_moments_μB": {"U": 2.24, "Zr": 0.26}, "net_spin_moment_μB_per_formula_unit": 5.77}, "without_it_on_the_same_k_points": {"sizes_of_spin_moments_μB": {"U": 2.39, "Zr": 0.23}, "net_spin_moment_μB_per_formula_unit": 6.0}, "list_of_orders_from_another_structure_or_filling": [{"order": "spins opposed in none of the U–U pairs at 3.84 Å, half at 3.94 Å and none at 6.54 Å", "energy_meV_per_magnetic_atom": -25}, {"order": "spins opposed in none of the U–U pairs at 3.84 Å, half at 3.94 Å and all at 6.54 Å", "energy_meV_per_magnetic_atom": -23}, {"order": "spins opposed in all of the U–U pairs at 3.84 Å, half at 3.94 Å and none at 6.54 Å", "energy_meV_per_magnetic_atom": -6.8}, {"order": "spins opposed in all of the U–U pairs at 3.84 Å, half at 3.94 Å and all at 6.54 Å", "energy_meV_per_magnetic_atom": -4.9}, {"order": "parallel spins", "energy_meV_per_magnetic_atom": 0}]}, "ground_state": {"method": "r²SCAN", "program": "dft", "energy_above_hull_meV_per_atom": 66}, "notes_on_the_results": {"notes": ["By their coarse meshes of k-points, the list's energies can be several meV off.", "The magnetic order is undecided, since an order that lay near or below parallel spins in rougher runs has no final run on this structure. The values are for the lowest that has one.", "This is the lowest state found from 13 collinear starts. The list's distances and energies, per U, are from rougher runs with fewer k-points, on the structure to which parallel spins first relaxed. With the two compared states relaxed and with the full k-points, the best other state lies 19.2 meV per U higher. The list leaves out further states, from +2.5 up.", "Parallel spins gain 41 meV per U by a distortion that changes the crystal's symmetry, to which an opposed order led. Much of that gain may come from another filling of the f orbitals, and not from the atoms' moves.", "A distortion to a lower symmetry shifts atoms by up to 0.01 Å, which is averaged out in the structure that is given.", "Another order, which lay 6.8 meV per U below parallel spins in the rougher runs, has no final run on this state's structure. So their lead may be smaller.", "The list is from before parallel spins gained 41 meV per U, so its differences hold much of that gain, and aren't couplings of the spins.", "It is a half-metal, with its gap in the minority spin. r²SCAN puts the filled 5f levels of uranium too high and the empty ones too low, which can close a gap, and then makes its magnetic order and spin polarisation unreliable.", "The ground state's bands, in r²SCAN, touch or overlap only slightly, and that functional can close a real gap."]}}